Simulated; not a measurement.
{"formula": "Ru2Ga13", "space_group": "P-1", "property": "electric field gradients and quadrupole couplings", "method": {"name": "r²SCAN", "program": "dft", "known_error": "In our tests on 74 crystals, 83 quadrupole couplings of various elements lay typically 10% from the measured ones, and within 25% four times in five, though small ones can be far off."}, "notes": ["The gradients are for atoms at rest. Vzz is the tensor's principal value of largest size. A coupling is the size of eQVzz/h, for the isotope's tabulated quadrupole moment Q (Stone, IAEA, INDC(NDS)-0833, 2021). A site's number counts its element's sites in the structure's order."], "caution": "Some of these results are doubtful; see the notes after them.", "structure": {"cell": {"a": 5.13, "b": 6.977, "c": 7.194, "alpha": 103.81, "beta": 91.34, "gamma": 90.54}, "sites": [["Ru", "2i", 0.2636, 0.9062, 0.7161], ["Ga", "1a", 0, 0, 0], ["Ga", "2i", 0.01, 0.8218, 0.3738], ["Ga", "2i", 0.225, 0.5293, 0.1159], ["Ga", "2i", 0.2309, 0.2471, 0.3045], ["Ga", "2i", 0.24, 0.5437, 0.7238], ["Ga", "2i", 0.4953, 0.2023, 0.608], ["Ga", "2i", 0.5049, 0.8153, 0.0204]], "relaxed_in": "r²SCAN", "starting_structure": "a calculated one from the Alexandria database"}, "values": {"sites": {"Ru": {"Vzz_1e21_V_per_m2": -2.17, "asymmetry": 0.38, "isotope": "101Ru", "quadrupole_coupling_size_MHz": 24.1, "highest_NQR_line_MHz": 7.04}, "Ga1": {"Vzz_1e21_V_per_m2": -19.4, "asymmetry": 0.46, "Vzz_axis": "towards a neighbouring Ru", "isotope": "69Ga", "quadrupole_coupling_size_MHz": 80.1, "highest_NQR_line_MHz": 41.5}, "Ga2": {"Vzz_1e21_V_per_m2": -8.52, "asymmetry": 0.77, "Vzz_axis": "at 35° to its shortest bond (to Ga)", "isotope": "69Ga", "quadrupole_coupling_size_MHz": 35.2, "highest_NQR_line_MHz": 19.3}, "Ga3": {"Vzz_1e21_V_per_m2": -3.58, "asymmetry": 0.73, "Vzz_axis": "towards a neighbouring Ga", "isotope": "69Ga", "quadrupole_coupling_size_MHz": 14.8, "highest_NQR_line_MHz": 8.03}, "Ga4": {"Vzz_1e21_V_per_m2": -4.84, "asymmetry": 0.89, "Vzz_axis": "at 50° to its shortest bond (to Ga)", "isotope": "69Ga", "quadrupole_coupling_size_MHz": 20.0, "highest_NQR_line_MHz": 11.2}, "Ga5": {"Vzz_1e21_V_per_m2": -10.7, "asymmetry": 0.33, "Vzz_axis": "along b (towards a neighbouring Ru)", "isotope": "69Ga", "quadrupole_coupling_size_MHz": 44.1, "highest_NQR_line_MHz": 22.4}, "Ga6": {"Vzz_1e21_V_per_m2": -5.56, "asymmetry": 0.26, "Vzz_axis": "at 51° to its shortest bond (to Ga)", "isotope": "69Ga", "quadrupole_coupling_size_MHz": 23.0, "highest_NQR_line_MHz": 11.6}, "Ga7": {"Vzz_1e21_V_per_m2": -6.33, "asymmetry": 0.88, "Vzz_axis": "at 26° to its shortest bond (to Ru)", "isotope": "69Ga", "quadrupole_coupling_size_MHz": 26.2, "highest_NQR_line_MHz": 14.7}}}, "ground_state": {"method": "r²SCAN", "program": "dft", "energy_above_hull_meV_per_atom": 85, "magnetic_order": "none"}, "notes_on_the_results": {"notes": ["By Löwdin's projections, Ga1's p orbital along the axis of Vzz holds 0.81 electrons, and the two across it 0.50 each on average; Ga2's p orbital along the axis of Vzz holds 0.75 electrons, and the two across it 0.61 each on average; Ga5's p orbital along the axis of Vzz holds 0.71 electrons, and the two across it 0.54 each on average. These counts move charge from anions to cations, so they compare only between sites with like neighbours, and to about 0.03 electron. In our tests such counts followed large changes of a gradient, but not always those of about 10%.", "At Ru, a coarser mesh of k-points may change the gradient by up to a quarter, or by 0.04 × 10²¹ V/m² where it is small.", "Where the asymmetry is near 1, Vzz's sign and axis say little."]}, "run_times": {"this_property": ["r²SCAN single point with electric field gradients, 2 runs (15 atoms): 16 s (350 k-points) and 71 s (756 k-points) on 16 vCPUs.", "r²SCAN single point (15 atoms, 350 k-points): 27 s on 16 vCPUs (AMD EPYC).", "Together these used 30 vCPU-minutes."]}}